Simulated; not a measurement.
{"formula": "Cs4La3PaSe8", "space_group": "R-3m", "property": "relaxed structure and formation energy", "method": {"name": "r²SCAN+rVV10", "program": "dft", "known_error": "On compounds of Pa to Cm in our tests, with or without rVV10, it missed over 50 measured formation enthalpies by 0.07 to 0.08 eV per atom and 147 volumes by 2.2% on average. Its competing phases and elements may have used any of our builds. Put on one zero, their energies agreed within 0.13 meV per atom in nine of ten, but about one magnetic run in fifty ended in another state."}, "notes": ["A learned potential took the relaxation's first steps, and DFT finished it. No distortion of lower symmetry was looked for, except any that an order of spins or orbitals brings, so the crystal may be unstable against one.", "The values with spin–orbit coupling rest on a further run, with no atom moved and the spins started along c. All the others leave it out. With Pa to Cm we haven't tested the coupling's effect on the formation energy against measurement, and it can differ much between functionals and between programs.", "The hull is built from a list of measured and predicted phases of these elements, in the same method. Most of those were relaxed by a learned potential and then loosely by DFT, which in a few left the potential's cell as it was.", "In our tests the cohesive energies of Th to Cm missed by up to 1 eV per atom.", "The states at the Fermi level are averaged over about 0.1 eV.", "A label such as Cs1 counts that element's sites, in the structure's order.", "The formation energy is relative to bcc Cs, double hcp La, tetragonal Pa and trigonal Se.", "Our list of phases has no other structure of this formula, so none was compared.", "Few compounds of Pa have been made, so a missing competing phase is likelier than usual.", "A partly filled 5f shell has several states in r²SCAN, and a calculation can end in one that is up to 0.1 eV per atom above the lowest, with another gap and another ranking of the magnetic orders.", "The moments on protactinium are the spins alone, without the orbital moment, which opposes the spin and is usually as large or larger. The real moments on protactinium, and their order, may be quite different, or they may vanish.", "Protactinium has no stable isotope, so this crystal is radioactive.", "r²SCAN+rVV10 can give a metal moments that are too large, or that the real one lacks, and can choose the wrong order."], "caution": "Some of these results are doubtful; see the notes after them.", "values": {"formation_energy_eV_per_atom": -1.95, "energy_above_hull_meV_per_atom": 12, "cohesive_energy_eV_per_atom": 4.72, "band_gap_eV": 0.0, "states_at_fermi_level_per_eV_per_atom": 0.4, "unenhanced_sommerfeld_coefficient_mJ_per_K2_per_mol_of_atoms": 0.93, "density_g_per_cm3": 5.36, "volume_Å3_per_atom": 35.04, "magnetic_order": "antiferromagnetic", "kind_of_order_is_decided_in_this_method": false, "net_moment_μB_per_formula_unit": 0.0, "formation_energy_with_spin_orbit_eV_per_atom": -1.948, "band_gap_with_spin_orbit_eV": 0.0, "states_at_fermi_level_with_spin_orbit_per_eV_per_atom": 0.44, "dimensions_of_bonding": 3, "is_polar": false, "nearest_neighbours_Å": {"Pa–Se": 2.94, "La–Se": 3.02, "Cs–Se": 3.59}, "neighbours": {"Cs1": "6 Se at 3.66 Å [CsSe₆ octahedron, angles 76 to 104°]", "Cs2": "6 Se at 3.59 Å", "La": "6 Se (2 at 3.02 and 4 at 3.04 Å) [LaSe₆ octahedron, angles 83 to 97°]", "Pa": "6 Se at 2.94 Å [PaSe₆ octahedron, angles 87 to 93°]", "Se1": "3 La at 3.02 Å and 3 Cs at 3.59 Å", "Se2": "1 Pa at 2.94 Å, 2 La at 3.04 Å and 3 Cs (2 at 3.59 and 1 at 3.66 Å)"}, "lowest_mixture_of_other_formulas": [{"formula": "CsLaSe2", "space_group": "R-3m", "share_of_atoms": 0.75, "formation_energy_eV_per_atom": -2.095, "structure_is_by_analogy": true}, {"formula": "Cs2PaSe3", "space_group": "C2/m", "share_of_atoms": 0.15, "formation_energy_eV_per_atom": -1.623, "structure_is_by_analogy": true}, {"formula": "CsPa3Se4", "space_group": "P6_3/mmc", "share_of_atoms": 0.1, "formation_energy_eV_per_atom": -1.463, "structure_is_by_analogy": true}], "energy_above_that_mixture_meV_per_atom": 12}, "structure": {"cell": {"a": 8.815, "c": 24.991}, "sites": [["Cs", "3a", 0, 0, 0], ["Cs", "9e", 0.5, 0, 0], ["La", "9d", 0.5, 0, 0.5], ["Pa", "3b", 0, 0, 0.5], ["Se", "6c", 0, 0, 0.2318], ["Se", "18h", 0.1618, 0.8382, 0.5641]], "relaxed_in": "r²SCAN+rVV10", "before_relaxation": {"source": "a calculated one from the Alexandria database", "space_group": "R-3m", "cell": {"a": 8.893, "c": 25.213}, "sites": [["Cs", "3a", 0, 0, 0], ["Cs", "9e", 0.5, 0, 0], ["La", "9d", 0.5, 0, 0.5], ["Pa", "3b", 0, 0, 0.5], ["Se", "6c", 0, 0, 0.231], ["Se", "18h", 0.1607, 0.8393, 0.5632]]}}, "notes_on_the_results": {"notes": ["Through its 6 Se, La shares edges with 4 La and 2 Pa. Through its 6 Se, Pa shares edges with 6 La. That count leaves out Cs.", "The magnetic order is undecided, since the lowest states are too close to rank with confidence.", "The starting structure's symmetry leaves electrons in a partly filled degenerate level, so strains that split it were tried too, and led to this state.", "Spin–orbit coupling, which the search of orders leaves out, splits an f shell's levels by itself, so the real crystal may gain nothing by distorting.", "Its Fermi level lies about 0.5 eV above a gap of about 2.1 eV, with 4 electrons between them for every 32 atoms. r²SCAN puts the filled 5f levels of protactinium too high and the empty ones too low, which can close a gap."]}, "run_times": {"relaxation_and_ground_state": ["The learned potential PET-MAD, first guess at the structure, which DFT may not use (16 atoms): 16 s on 4 vCPUs (AMD EPYC).", "r²SCAN+rVV10 single point (16 atoms, 25 k-points, spin-polarised): 2.0 min on 4 vCPUs (Intel Xeon).", "r²SCAN+rVV10 single point, 7 runs (spin-polarised): from 48 s (16 atoms, 50 k-points, light settings) to 5.0 min (16 atoms, 8×8×8 k-mesh) on 16 vCPUs (Intel Xeon), summing to 15 min.", "r²SCAN+rVV10 relaxation (16 atoms, 108 k-points, spin-polarised, 5 steps): 4.4 min on 16 vCPUs (Intel Xeon).", "r²SCAN+rVV10 single point, 12 runs: from 14 s (16 atoms, 108 k-points, light settings) to 3.1 min (32 atoms, 192 k-points, spin-polarised) on 16 vCPUs (Intel Xeon), summing to 11 min.", "r²SCAN+rVV10 relaxation, 5 runs (spin-polarised): from 89 s (32 atoms, 48 k-points, 4 steps) to 3.3 min (16 atoms, 400 k-points, 2 steps) on 16 vCPUs (Intel Xeon), summing to 11 min.", "r²SCAN+rVV10 single point with band energies (32 atoms, 192 k-points, bands at 79 k-points, spin-polarised): 5.7 min on 16 vCPUs (Intel Xeon).", "r²SCAN+rVV10 single point with density of states (32 atoms, 24 k-points, 192-point k-mesh for the density of states, spin-polarised): 1.9 min on 16 vCPUs (Intel Xeon).", "r²SCAN+rVV10+SOC single point with density of states (32 atoms, 24 k-points, 192-point k-mesh for the density of states): 8.8 min on 16 vCPUs (Intel Xeon).", "Together these used 16 vCPU-hours."]}}